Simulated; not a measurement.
{"series": "on several surfaces: first MgCp₂ binds at X–H and loses Cp as CpH; and in this step H₂O replaces the grafted group's Cp with OH, releasing CpH", "what_changes": "the surface", "about": "These values are gathered from the members' own records, and the series may have further members that aren't given here. A pair of members is compared in the methods that have both. The methods disagree on it if two put it in opposite orders, each by more than any stated margin, and it's otherwise too close to tell if one is within that margin. Signs are counted likewise. A percentage is null where the mean size is within the margin. Agreement between methods doesn't show that they're right.", "quantities": [{"quantity": "the barrier from the lowest earlier minimum on the surface to the saddle, in eV", "methods_and_checks": [{"for": ["amorphous InGaZnO₄ with 6.9 OH per nm²", "hydroxylated MgO(111), with 13.1 bridging OH per nm²"], "about": "Plane-wave PAW DFT on slabs in the DFT code, with no zero-point terms. A learned potential proposed the structures, r²SCAN+rVV10 converged them, and any other method is a single point on those. This sort of step missed our check against measurements. Against 4 measured apparent activation energies, of silanes with silica's OH and of water with Al–CH₃, with zero-point terms added, r²SCAN+rVV10 was off by 0.27 eV on average (31% of their mean size), and too low in 2. On the same structures the error was 0.26 eV (30%) in HSE06-D3(BJ), 0.28 eV (33%) in rev-vdW-DF2, 0.48 eV (56%) in RPBE. Of 5 differences over 0.3 eV between those cases, r²SCAN+rVV10 had the right sign in 3, and was off by 0.45 eV (55%) on average. One reference was measured in supercritical CO₂, and one is our slope through two measured rates. No barrier of a metal precursor, or on a nitride, was checked. As a rough test of energies, one molecule's ligand exchanges in r²SCAN+rVV10 released this share of a whole cycle's measured heat, which includes the film's condensation: 72% for Al₂O₃. RPBE has no dispersion term, so can put a state that dispersion binds, as it does a large adsorbed molecule, far too high. The methods' agreement is therefore also counted without it."}, {"for": ["α-cristobalite SiO₂(101) with 4.9 single silanols per nm²"], "about": "Plane-wave PAW DFT on slabs in the DFT code, with no zero-point terms. A learned potential proposed the structures, r²SCAN+rVV10 converged them, and any other method is a single point on those. This sort of step missed our check against measurements. Against 4 measured apparent activation energies, of silanes with silica's OH and of water with Al–CH₃, with zero-point terms added, r²SCAN+rVV10 was off by 0.27 eV on average (31% of their mean size), and too low in 2. On the same structures the error was 0.26 eV (30%) in HSE06-D3(BJ), 0.28 eV (33%) in rev-vdW-DF2, 0.48 eV (56%) in RPBE. Of 5 differences over 0.3 eV between those cases, r²SCAN+rVV10 had the right sign in 3, and was off by 0.45 eV (55%) on average. One reference was measured in supercritical CO₂, and one is our slope through two measured rates. No barrier of a metal precursor, or on a nitride, was checked. As a rough test of energies, one molecule's ligand exchanges in r²SCAN+rVV10 released this share of a whole cycle's measured heat, which includes the film's condensation: 72% for Al₂O₃. RPBE has no dispersion term, so can put a state that dispersion binds, as it does a large adsorbed molecule, far too high. The methods' agreement is therefore also counted without it. A value “on a cluster” is a hybrid's on the slab, corrected to the named method on a cluster that is cut from it, and so isn't independent of that hybrid's."}], "members": [{"member": "amorphous InGaZnO₄ with 6.9 OH per nm²", "note": "It lies at whichever site of one amorphous patch its own search chose, so a difference from another member can be that of their sites.", "r²SCAN+rVV10": 0.79, "HSE06-D3(BJ)": 0.75, "rev-vdW-DF2": 0.55, "RPBE": 0.17}, {"member": "hydroxylated MgO(111), with 13.1 bridging OH per nm²", "r²SCAN+rVV10": 0.9, "HSE06-D3(BJ)": 0.87, "rev-vdW-DF2": 0.73, "RPBE": 0.53, "ωB97M-V": 1.05}, {"member": "α-cristobalite SiO₂(101) with 4.9 single silanols per nm²", "note": "Its own record lists a doubt.", "r²SCAN+rVV10": 0.69, "CCSD(T) on a cluster": 0.87, "HSE06-D3(BJ)": 0.73, "rev-vdW-DF2": 0.55, "RPBE": 0.46, "ωB97M-V": 0.87}], "agreement": {"margin": 0.03, "all methods but RPBE and CCSD(T) on a cluster": {"on_each_member's_sign": {"agree": 3, "disagree": 0}, "on_each_pair's_order": {"agree": 2, "disagree": 0, "too_close_to_tell": 1}}, "all methods": {"on_each_member's_sign": {"agree": 3, "disagree": 0}, "on_each_pair's_order": {"agree": 2, "disagree": 1}}, "HSE06-D3(BJ) against r²SCAN+rVV10": {"on_each_member's_sign": {"agree": 3, "disagree": 0}, "on_each_pair's_order": {"agree": 2, "disagree": 0, "too_close_to_tell": 1}, "mean_difference": -0.01, "mean_absolute_difference_as_percent_of_the_mean_size": 4.6, "mean_absolute_difference_in_changes_between_members_as_percent_of_their_mean_size": 38.1}, "rev-vdW-DF2 against r²SCAN+rVV10": {"on_each_member's_sign": {"agree": 3, "disagree": 0}, "on_each_pair's_order": {"agree": 2, "disagree": 0, "too_close_to_tell": 1}, "mean_difference": -0.183, "mean_absolute_difference_as_percent_of_the_mean_size": 23.1, "mean_absolute_difference_in_changes_between_members_as_percent_of_their_mean_size": 47.6}, "ωB97M-V against r²SCAN+rVV10": {"on_each_member's_sign": {"agree": 2, "disagree": 0}, "on_each_pair's_order": {"agree": 1, "disagree": 0}, "mean_difference": 0.165, "mean_absolute_difference_as_percent_of_the_mean_size": 20.8, "mean_absolute_difference_in_changes_between_members_as_percent_of_their_mean_size": 14.3}, "RPBE against r²SCAN+rVV10": {"on_each_member's_sign": {"agree": 3, "disagree": 0}, "on_each_pair's_order": {"agree": 2, "disagree": 1}, "mean_difference": -0.407, "mean_absolute_difference_as_percent_of_the_mean_size": 51.3, "mean_absolute_difference_in_changes_between_members_as_percent_of_their_mean_size": 185.7}}}, {"quantity": "the largest rise on the whole way from the reactants to the products, any desorption included, in eV", "methods_and_checks": [{"for": ["amorphous InGaZnO₄ with 6.9 OH per nm²", "hydroxylated MgO(111), with 13.1 bridging OH per nm²"], "about": "Plane-wave PAW DFT on slabs in the DFT code, with no zero-point terms. A learned potential proposed the structures, r²SCAN+rVV10 converged them, and any other method is a single point on those. This sort of step missed our check against measurements. Against 4 measured apparent activation energies, of silanes with silica's OH and of water with Al–CH₃, with zero-point terms added, r²SCAN+rVV10 was off by 0.27 eV on average (31% of their mean size), and too low in 2. On the same structures the error was 0.26 eV (30%) in HSE06-D3(BJ), 0.28 eV (33%) in rev-vdW-DF2, 0.48 eV (56%) in RPBE. Of 5 differences over 0.3 eV between those cases, r²SCAN+rVV10 had the right sign in 3, and was off by 0.45 eV (55%) on average. One reference was measured in supercritical CO₂, and one is our slope through two measured rates. No barrier of a metal precursor, or on a nitride, was checked. As a rough test of energies, one molecule's ligand exchanges in r²SCAN+rVV10 released this share of a whole cycle's measured heat, which includes the film's condensation: 72% for Al₂O₃. RPBE has no dispersion term, so can put a state that dispersion binds, as it does a large adsorbed molecule, far too high. The methods' agreement is therefore also counted without it."}, {"for": ["α-cristobalite SiO₂(101) with 4.9 single silanols per nm²"], "about": "Plane-wave PAW DFT on slabs in the DFT code, with no zero-point terms. A learned potential proposed the structures, r²SCAN+rVV10 converged them, and any other method is a single point on those. This sort of step missed our check against measurements. Against 4 measured apparent activation energies, of silanes with silica's OH and of water with Al–CH₃, with zero-point terms added, r²SCAN+rVV10 was off by 0.27 eV on average (31% of their mean size), and too low in 2. On the same structures the error was 0.26 eV (30%) in HSE06-D3(BJ), 0.28 eV (33%) in rev-vdW-DF2, 0.48 eV (56%) in RPBE. Of 5 differences over 0.3 eV between those cases, r²SCAN+rVV10 had the right sign in 3, and was off by 0.45 eV (55%) on average. One reference was measured in supercritical CO₂, and one is our slope through two measured rates. No barrier of a metal precursor, or on a nitride, was checked. As a rough test of energies, one molecule's ligand exchanges in r²SCAN+rVV10 released this share of a whole cycle's measured heat, which includes the film's condensation: 72% for Al₂O₃. RPBE has no dispersion term, so can put a state that dispersion binds, as it does a large adsorbed molecule, far too high. The methods' agreement is therefore also counted without it. A value “on a cluster” is a hybrid's on the slab, corrected to the named method on a cluster that is cut from it, and so isn't independent of that hybrid's."}], "members": [{"member": "amorphous InGaZnO₄ with 6.9 OH per nm²", "note": "It lies at whichever site of one amorphous patch its own search chose, so a difference from another member can be that of their sites.", "r²SCAN+rVV10": 1.42, "HSE06-D3(BJ)": 1.3, "rev-vdW-DF2": 1.03, "RPBE": 0.17}, {"member": "hydroxylated MgO(111), with 13.1 bridging OH per nm²", "r²SCAN+rVV10": 1.15, "HSE06-D3(BJ)": 1.19, "rev-vdW-DF2": 0.92, "RPBE": 0.53, "ωB97M-V": 1.05}, {"member": "α-cristobalite SiO₂(101) with 4.9 single silanols per nm²", "note": "Its own record lists a doubt.", "r²SCAN+rVV10": 0.98, "CCSD(T) on a cluster": 0.87, "HSE06-D3(BJ)": 0.93, "rev-vdW-DF2": 0.72, "RPBE": 0.46, "ωB97M-V": 0.92}], "agreement": {"margin": 0.03, "all methods but RPBE and CCSD(T) on a cluster": {"on_each_member's_sign": {"agree": 3, "disagree": 0}, "on_each_pair's_order": {"agree": 3, "disagree": 0}}, "all methods": {"on_each_member's_sign": {"agree": 3, "disagree": 0}, "on_each_pair's_order": {"agree": 1, "disagree": 2}}, "HSE06-D3(BJ) against r²SCAN+rVV10": {"on_each_member's_sign": {"agree": 3, "disagree": 0}, "on_each_pair's_order": {"agree": 3, "disagree": 0}, "mean_difference": -0.0433, "mean_absolute_difference_as_percent_of_the_mean_size": 5.9, "mean_absolute_difference_in_changes_between_members_as_percent_of_their_mean_size": 36.4}, "rev-vdW-DF2 against r²SCAN+rVV10": {"on_each_member's_sign": {"agree": 3, "disagree": 0}, "on_each_pair's_order": {"agree": 3, "disagree": 0}, "mean_difference": -0.293, "mean_absolute_difference_as_percent_of_the_mean_size": 24.8, "mean_absolute_difference_in_changes_between_members_as_percent_of_their_mean_size": 36.4}, "ωB97M-V against r²SCAN+rVV10": {"on_each_member's_sign": {"agree": 2, "disagree": 0}, "on_each_pair's_order": {"agree": 1, "disagree": 0}, "mean_difference": -0.08, "mean_absolute_difference_as_percent_of_the_mean_size": 7.5, "mean_absolute_difference_in_changes_between_members_as_percent_of_their_mean_size": 23.5}, "RPBE against r²SCAN+rVV10": {"on_each_member's_sign": {"agree": 3, "disagree": 0}, "on_each_pair's_order": {"agree": 1, "disagree": 2}, "mean_difference": -0.797, "mean_absolute_difference_as_percent_of_the_mean_size": 67.3, "mean_absolute_difference_in_changes_between_members_as_percent_of_their_mean_size": 165.9}}}, {"quantity": "the saddle's energy from the gas, in eV", "methods_and_checks": [{"for": ["amorphous InGaZnO₄ with 6.9 OH per nm²", "hydroxylated MgO(111), with 13.1 bridging OH per nm²"], "about": "Plane-wave PAW DFT on slabs in the DFT code, with no zero-point terms. A learned potential proposed the structures, r²SCAN+rVV10 converged them, and any other method is a single point on those. This sort of step missed our check against measurements. Against 4 measured apparent activation energies, of silanes with silica's OH and of water with Al–CH₃, with zero-point terms added, r²SCAN+rVV10 was off by 0.27 eV on average (31% of their mean size), and too low in 2. On the same structures the error was 0.26 eV (30%) in HSE06-D3(BJ), 0.28 eV (33%) in rev-vdW-DF2, 0.48 eV (56%) in RPBE. Of 5 differences over 0.3 eV between those cases, r²SCAN+rVV10 had the right sign in 3, and was off by 0.45 eV (55%) on average. One reference was measured in supercritical CO₂, and one is our slope through two measured rates. No barrier of a metal precursor, or on a nitride, was checked. As a rough test of energies, one molecule's ligand exchanges in r²SCAN+rVV10 released this share of a whole cycle's measured heat, which includes the film's condensation: 72% for Al₂O₃. RPBE has no dispersion term, so can put a state that dispersion binds, as it does a large adsorbed molecule, far too high. The methods' agreement is therefore also counted without it."}, {"for": ["α-cristobalite SiO₂(101) with 4.9 single silanols per nm²"], "about": "Plane-wave PAW DFT on slabs in the DFT code, with no zero-point terms. A learned potential proposed the structures, r²SCAN+rVV10 converged them, and any other method is a single point on those. This sort of step missed our check against measurements. Against 4 measured apparent activation energies, of silanes with silica's OH and of water with Al–CH₃, with zero-point terms added, r²SCAN+rVV10 was off by 0.27 eV on average (31% of their mean size), and too low in 2. On the same structures the error was 0.26 eV (30%) in HSE06-D3(BJ), 0.28 eV (33%) in rev-vdW-DF2, 0.48 eV (56%) in RPBE. Of 5 differences over 0.3 eV between those cases, r²SCAN+rVV10 had the right sign in 3, and was off by 0.45 eV (55%) on average. One reference was measured in supercritical CO₂, and one is our slope through two measured rates. No barrier of a metal precursor, or on a nitride, was checked. As a rough test of energies, one molecule's ligand exchanges in r²SCAN+rVV10 released this share of a whole cycle's measured heat, which includes the film's condensation: 72% for Al₂O₃. RPBE has no dispersion term, so can put a state that dispersion binds, as it does a large adsorbed molecule, far too high. The methods' agreement is therefore also counted without it. A value “on a cluster” is a hybrid's on the slab, corrected to the named method on a cluster that is cut from it, and so isn't independent of that hybrid's."}], "members": [{"member": "amorphous InGaZnO₄ with 6.9 OH per nm²", "note": "It lies at whichever site of one amorphous patch its own search chose, so a difference from another member can be that of their sites.", "r²SCAN+rVV10": -0.32, "HSE06-D3(BJ)": -0.16, "rev-vdW-DF2": -0.32, "RPBE": 0.12}, {"member": "hydroxylated MgO(111), with 13.1 bridging OH per nm²", "r²SCAN+rVV10": 0.12, "HSE06-D3(BJ)": 0.13, "rev-vdW-DF2": 0.02, "RPBE": 0.32, "ωB97M-V": 0.35}, {"member": "α-cristobalite SiO₂(101) with 4.9 single silanols per nm²", "note": "Its own record lists a doubt.", "r²SCAN+rVV10": -0.37, "CCSD(T) on a cluster": -0.11, "HSE06-D3(BJ)": -0.22, "rev-vdW-DF2": -0.38, "RPBE": -0.02, "ωB97M-V": -0.12}], "agreement": {"margin": 0.03, "all methods but RPBE and CCSD(T) on a cluster": {"on_each_member's_sign": {"agree": 2, "disagree": 0, "too_close_to_tell": 1}, "on_each_pair's_order": {"agree": 3, "disagree": 0}}, "all methods": {"on_each_member's_sign": {"agree": 0, "disagree": 1, "too_close_to_tell": 2}, "on_each_pair's_order": {"agree": 3, "disagree": 0}}, "HSE06-D3(BJ) against r²SCAN+rVV10": {"on_each_member's_sign": {"agree": 3, "disagree": 0}, "on_each_pair's_order": {"agree": 3, "disagree": 0}, "mean_difference": 0.107, "mean_absolute_difference_as_percent_of_the_mean_size": 39.5, "mean_absolute_difference_in_changes_between_members_as_percent_of_their_mean_size": 30.6}, "rev-vdW-DF2 against r²SCAN+rVV10": {"on_each_member's_sign": {"agree": 2, "disagree": 0, "too_close_to_tell": 1}, "on_each_pair's_order": {"agree": 3, "disagree": 0}, "mean_difference": -0.0367, "mean_absolute_difference_as_percent_of_the_mean_size": 13.6, "mean_absolute_difference_in_changes_between_members_as_percent_of_their_mean_size": 20.4}, "ωB97M-V against r²SCAN+rVV10": {"on_each_member's_sign": {"agree": 2, "disagree": 0}, "on_each_pair's_order": {"agree": 1, "disagree": 0}, "mean_difference": 0.24, "mean_absolute_difference_as_percent_of_the_mean_size": 98.0, "mean_absolute_difference_in_changes_between_members_as_percent_of_their_mean_size": 4.1}, "RPBE against r²SCAN+rVV10": {"on_each_member's_sign": {"agree": 1, "disagree": 1, "too_close_to_tell": 1}, "on_each_pair's_order": {"agree": 3, "disagree": 0}, "mean_difference": 0.33, "mean_absolute_difference_as_percent_of_the_mean_size": 122.2, "mean_absolute_difference_in_changes_between_members_as_percent_of_their_mean_size": 49.0}}}, {"quantity": "the adsorption energy, in eV", "methods_and_checks": [{"for": ["amorphous InGaZnO₄ with 6.9 OH per nm²", "hydroxylated MgO(111), with 13.1 bridging OH per nm²"], "about": "Plane-wave PAW DFT on slabs in the DFT code, with no zero-point terms. A learned potential proposed the structures, r²SCAN+rVV10 converged them, and any other method is a single point on those. This sort of step missed our check against measurements. Against 4 measured apparent activation energies, of silanes with silica's OH and of water with Al–CH₃, with zero-point terms added, r²SCAN+rVV10 was off by 0.27 eV on average (31% of their mean size), and too low in 2. On the same structures the error was 0.26 eV (30%) in HSE06-D3(BJ), 0.28 eV (33%) in rev-vdW-DF2, 0.48 eV (56%) in RPBE. Of 5 differences over 0.3 eV between those cases, r²SCAN+rVV10 had the right sign in 3, and was off by 0.45 eV (55%) on average. One reference was measured in supercritical CO₂, and one is our slope through two measured rates. No barrier of a metal precursor, or on a nitride, was checked. As a rough test of energies, one molecule's ligand exchanges in r²SCAN+rVV10 released this share of a whole cycle's measured heat, which includes the film's condensation: 72% for Al₂O₃. RPBE has no dispersion term, so can put a state that dispersion binds, as it does a large adsorbed molecule, far too high. The methods' agreement is therefore also counted without it."}, {"for": ["α-cristobalite SiO₂(101) with 4.9 single silanols per nm²"], "about": "Plane-wave PAW DFT on slabs in the DFT code, with no zero-point terms. A learned potential proposed the structures, r²SCAN+rVV10 converged them, and any other method is a single point on those. This sort of step missed our check against measurements. Against 4 measured apparent activation energies, of silanes with silica's OH and of water with Al–CH₃, with zero-point terms added, r²SCAN+rVV10 was off by 0.27 eV on average (31% of their mean size), and too low in 2. On the same structures the error was 0.26 eV (30%) in HSE06-D3(BJ), 0.28 eV (33%) in rev-vdW-DF2, 0.48 eV (56%) in RPBE. Of 5 differences over 0.3 eV between those cases, r²SCAN+rVV10 had the right sign in 3, and was off by 0.45 eV (55%) on average. One reference was measured in supercritical CO₂, and one is our slope through two measured rates. No barrier of a metal precursor, or on a nitride, was checked. As a rough test of energies, one molecule's ligand exchanges in r²SCAN+rVV10 released this share of a whole cycle's measured heat, which includes the film's condensation: 72% for Al₂O₃. RPBE has no dispersion term, so can put a state that dispersion binds, as it does a large adsorbed molecule, far too high. The methods' agreement is therefore also counted without it. A value “on a cluster” is a hybrid's on the slab, corrected to the named method on a cluster that is cut from it, and so isn't independent of that hybrid's."}], "members": [{"member": "amorphous InGaZnO₄ with 6.9 OH per nm²", "note": "It lies at whichever site of one amorphous patch its own search chose, so a difference from another member can be that of their sites.", "r²SCAN+rVV10": -1.11, "HSE06-D3(BJ)": -0.92, "rev-vdW-DF2": -0.88, "RPBE": -0.05}, {"member": "hydroxylated MgO(111), with 13.1 bridging OH per nm²", "r²SCAN+rVV10": -0.78, "HSE06-D3(BJ)": -0.74, "rev-vdW-DF2": -0.7, "RPBE": -0.21, "ωB97M-V": -0.7}, {"member": "α-cristobalite SiO₂(101) with 4.9 single silanols per nm²", "note": "Its own record lists a doubt.", "r²SCAN+rVV10": -1.06, "CCSD(T) on a cluster": -0.98, "HSE06-D3(BJ)": -0.96, "rev-vdW-DF2": -0.93, "RPBE": -0.48, "ωB97M-V": -0.99}], "agreement": {"margin": 0.03, "all methods but RPBE and CCSD(T) on a cluster": {"on_each_member's_sign": {"agree": 3, "disagree": 0}, "on_each_pair's_order": {"agree": 2, "disagree": 1}}, "all methods": {"on_each_member's_sign": {"agree": 3, "disagree": 0}, "on_each_pair's_order": {"agree": 1, "disagree": 2}}, "HSE06-D3(BJ) against r²SCAN+rVV10": {"on_each_member's_sign": {"agree": 3, "disagree": 0}, "on_each_pair's_order": {"agree": 2, "disagree": 1}, "mean_difference": 0.11, "mean_absolute_difference_as_percent_of_the_mean_size": 11.2, "mean_absolute_difference_in_changes_between_members_as_percent_of_their_mean_size": 45.5}, "rev-vdW-DF2 against r²SCAN+rVV10": {"on_each_member's_sign": {"agree": 3, "disagree": 0}, "on_each_pair's_order": {"agree": 2, "disagree": 1}, "mean_difference": 0.147, "mean_absolute_difference_as_percent_of_the_mean_size": 14.9, "mean_absolute_difference_in_changes_between_members_as_percent_of_their_mean_size": 45.5}, "ωB97M-V against r²SCAN+rVV10": {"on_each_member's_sign": {"agree": 2, "disagree": 0}, "on_each_pair's_order": {"agree": 1, "disagree": 0}, "mean_difference": 0.075, "mean_absolute_difference_as_percent_of_the_mean_size": 8.2, "mean_absolute_difference_in_changes_between_members_as_percent_of_their_mean_size": 3.6}, "RPBE against r²SCAN+rVV10": {"on_each_member's_sign": {"agree": 3, "disagree": 0}, "on_each_pair's_order": {"agree": 1, "disagree": 2}, "mean_difference": 0.737, "mean_absolute_difference_as_percent_of_the_mean_size": 74.9, "mean_absolute_difference_in_changes_between_members_as_percent_of_their_mean_size": 148.5}}}, {"quantity": "the reaction energy, in eV", "methods_and_checks": [{"for": ["amorphous InGaZnO₄ with 6.9 OH per nm²", "hydroxylated MgO(111), with 13.1 bridging OH per nm²"], "about": "Plane-wave PAW DFT on slabs in the DFT code, with no zero-point terms. A learned potential proposed the structures, r²SCAN+rVV10 converged them, and any other method is a single point on those. This sort of step missed our check against measurements. Against 4 measured apparent activation energies, of silanes with silica's OH and of water with Al–CH₃, with zero-point terms added, r²SCAN+rVV10 was off by 0.27 eV on average (31% of their mean size), and too low in 2. On the same structures the error was 0.26 eV (30%) in HSE06-D3(BJ), 0.28 eV (33%) in rev-vdW-DF2, 0.48 eV (56%) in RPBE. Of 5 differences over 0.3 eV between those cases, r²SCAN+rVV10 had the right sign in 3, and was off by 0.45 eV (55%) on average. One reference was measured in supercritical CO₂, and one is our slope through two measured rates. No barrier of a metal precursor, or on a nitride, was checked. As a rough test of energies, one molecule's ligand exchanges in r²SCAN+rVV10 released this share of a whole cycle's measured heat, which includes the film's condensation: 72% for Al₂O₃. RPBE has no dispersion term, so can put a state that dispersion binds, as it does a large adsorbed molecule, far too high. The methods' agreement is therefore also counted without it."}, {"for": ["α-cristobalite SiO₂(101) with 4.9 single silanols per nm²"], "about": "Plane-wave PAW DFT on slabs in the DFT code, with no zero-point terms. A learned potential proposed the structures, r²SCAN+rVV10 converged them, and any other method is a single point on those. This sort of step missed our check against measurements. Against 4 measured apparent activation energies, of silanes with silica's OH and of water with Al–CH₃, with zero-point terms added, r²SCAN+rVV10 was off by 0.27 eV on average (31% of their mean size), and too low in 2. On the same structures the error was 0.26 eV (30%) in HSE06-D3(BJ), 0.28 eV (33%) in rev-vdW-DF2, 0.48 eV (56%) in RPBE. Of 5 differences over 0.3 eV between those cases, r²SCAN+rVV10 had the right sign in 3, and was off by 0.45 eV (55%) on average. One reference was measured in supercritical CO₂, and one is our slope through two measured rates. No barrier of a metal precursor, or on a nitride, was checked. As a rough test of energies, one molecule's ligand exchanges in r²SCAN+rVV10 released this share of a whole cycle's measured heat, which includes the film's condensation: 72% for Al₂O₃. RPBE has no dispersion term, so can put a state that dispersion binds, as it does a large adsorbed molecule, far too high. The methods' agreement is therefore also counted without it. A value “on a cluster” is a hybrid's on the slab, corrected to the named method on a cluster that is cut from it, and so isn't independent of that hybrid's."}], "members": [{"member": "amorphous InGaZnO₄ with 6.9 OH per nm²", "note": "It lies at whichever site of one amorphous patch its own search chose, so a difference from another member can be that of their sites.", "r²SCAN+rVV10": -0.1, "HSE06-D3(BJ)": -0.02, "rev-vdW-DF2": -0.33, "RPBE": -0.8}, {"member": "hydroxylated MgO(111), with 13.1 bridging OH per nm²", "r²SCAN+rVV10": 0.37, "HSE06-D3(BJ)": 0.45, "rev-vdW-DF2": 0.22, "RPBE": -0.08, "ωB97M-V": 0.34}, {"member": "α-cristobalite SiO₂(101) with 4.9 single silanols per nm²", "note": "Its own record lists a doubt.", "r²SCAN+rVV10": -0.08, "CCSD(T) on a cluster": -0.11, "HSE06-D3(BJ)": -0.03, "rev-vdW-DF2": -0.21, "RPBE": -0.24, "ωB97M-V": -0.06}], "agreement": {"margin": 0.03, "all methods but RPBE and CCSD(T) on a cluster": {"on_each_member's_sign": {"agree": 1, "disagree": 0, "too_close_to_tell": 2}, "on_each_pair's_order": {"agree": 2, "disagree": 0, "too_close_to_tell": 1}}, "all methods": {"on_each_member's_sign": {"agree": 0, "disagree": 1, "too_close_to_tell": 2}, "on_each_pair's_order": {"agree": 2, "disagree": 0, "too_close_to_tell": 1}}, "HSE06-D3(BJ) against r²SCAN+rVV10": {"on_each_member's_sign": {"agree": 1, "disagree": 0, "too_close_to_tell": 2}, "on_each_pair's_order": {"agree": 2, "disagree": 0, "too_close_to_tell": 1}, "mean_difference": 0.07, "mean_absolute_difference_as_percent_of_the_mean_size": 38.2, "mean_absolute_difference_in_changes_between_members_as_percent_of_their_mean_size": 6.4}, "rev-vdW-DF2 against r²SCAN+rVV10": {"on_each_member's_sign": {"agree": 3, "disagree": 0}, "on_each_pair's_order": {"agree": 2, "disagree": 0, "too_close_to_tell": 1}, "mean_difference": -0.17, "mean_absolute_difference_as_percent_of_the_mean_size": 92.7, "mean_absolute_difference_in_changes_between_members_as_percent_of_their_mean_size": 21.3}, "ωB97M-V against r²SCAN+rVV10": {"on_each_member's_sign": {"agree": 2, "disagree": 0}, "on_each_pair's_order": {"agree": 1, "disagree": 0}, "mean_difference": -0.005, "mean_absolute_difference_as_percent_of_the_mean_size": 11.1, "mean_absolute_difference_in_changes_between_members_as_percent_of_their_mean_size": 11.1}, "RPBE against r²SCAN+rVV10": {"on_each_member's_sign": {"agree": 2, "disagree": 1}, "on_each_pair's_order": {"agree": 2, "disagree": 0, "too_close_to_tell": 1}, "mean_difference": -0.437, "mean_absolute_difference_as_percent_of_the_mean_size": 238.2, "mean_absolute_difference_in_changes_between_members_as_percent_of_their_mean_size": 114.9}}}]}